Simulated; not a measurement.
{"formula": "BaOsGa3", "space_group": "Pm-3m", "property": "Bader charges", "method": {"name": "r²SCAN, with Bader's analysis of the density", "program": "our DFT code", "known_error": "In our tests on over 100 crystals, our DFT code's and VASP's mean charges of an element differed by 0.01 e in the median, and by about 0.3 e at most, in perchlorates, where our DFT code's match a calculation with all the electrons."}, "notes": ["A Bader charge is not an oxidation state: in a salt it's usually smaller, and in an alloy it also counts how the atoms share the space.", "Our own script averages the atoms' charges, and gives any maximum of the density on a bond between two like atoms of a non-metal or metalloid to those atoms.", "Electrons between the atoms, as in an electride, count as an atom's unless the density has a maximum there.", "The values leave out spin–orbit coupling."], "structure": {"cell": {"a": 4.849}, "sites": [["Ba", "1a", 0, 0, 0], ["Os", "1b", 0.5, 0.5, 0.5], ["Ga", "3c", 0, 0.5, 0.5]], "relaxed_in": "r²SCAN", "starting_structure": "a calculated one from the Alexandria database"}, "values": {"mean_charges_e": {"Ba": 1.12, "Os": -1.28, "Ga": 0.06}, "mean_basin_volumes_Å3": {"Ba": 27.5, "Os": 24.7, "Ga": 20.6}}, "ground_state": {"method": "r²SCAN", "program": "our DFT code", "energy_above_hull_meV_per_atom": 0, "magnetic_order": "none"}, "run_times": {"this_property": ["Our DFT code, r²SCAN single point with Bader charges (5 atoms, 686 k-points): 18 s on 4 vCPUs (Intel Xeon)."]}}